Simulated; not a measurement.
{"formula": "RbPuSe4", "space_group": "P4/nbm", "property": "refractive index and optical absorption", "method": {"name": "r²SCAN+rVV10 by independent particles, moved to HSE06's gap, without excitons, local fields, phonons or spin–orbit coupling", "program": "dft", "known_error": "We have no test on magnets, and in our tests on 54 other crystals with direct gaps over 1.2 eV, it missed the refractive index measured below the gap by 3% on average."}, "notes": ["Spin–orbit coupling, which is left out, splits a partly filled f shell, and may change the gap and this spectrum markedly.", "The onsets share the error of HSE06's gap. We have no test on such magnets, and in our tests on four magnetic dioxides of actinides HSE06 missed the measured gap by 0.3 eV on average.", "The remaining notes are on the crystal's structure and ground state.", "A partly filled 5f shell has several states in r²SCAN, and a calculation can end in one that is up to 0.1 eV per atom above the lowest, with another gap and another ranking of the magnetic orders.", "r²SCAN puts the filled 5f levels of plutonium too high and the empty ones too low, so the real gap may be much wider than r²SCAN's.", "The ground state's band edges weren't searched for again with spin–orbit coupling, so its gap with that may be too wide. The ground state's two gaps alone don't show whether spin–orbit coupling has inverted the bands.", "With spin–orbit coupling a gap in r²SCAN+rVV10 is usually too narrow, unless the bands are inverted, so it needn't be nearer the real one than the gap without.", "r²SCAN+rVV10 can choose the wrong magnetic order, or give one to a crystal that really has none."], "caution": "Some of these results are doubtful; see the notes after them.", "structure": {"origin_choice": 2, "cell": {"a": 6.322, "c": 8.553}, "sites": [["Rb", "2a", 0.25, 0.25, 0], ["Pu", "2b", 0.25, 0.25, 0.5], ["Se", "8m", 0.1158, 0.8842, 0.296]], "relaxed_in": "r²SCAN+rVV10", "starting_structure": "a calculated one from the Alexandria database"}, "values": {"refractive_index_at_long_wavelengths": 2.59, "electronic_permittivity": 6.7, "refractive_index_at_589_nm": 2.6, "refractive_index_at_589_nm_by_polarisation": {"across c": 2.74, "along c": 2.32}, "birefringence_at_long_wavelengths": 0.582, "birefringence_at_589_nm": 0.513, "abbe_number": null, "onset_of_direct_absorption_at_1_per_μm_eV": 1.83, "onset_above_band_gap_eV": 0.08, "onset_of_direct_absorption_at_10_per_μm_eV": 2.7, "direct_absorption_at_589_nm_per_μm": 5.2, "efficiency_of_an_ideal_solar_cell_0.5_μm_thick_by_direct_absorption_percent": 24.4}, "ground_state": {"method": "r²SCAN+rVV10", "program": "dft", "energy_above_hull_meV_per_atom": 11, "magnetic_order": "antiferromagnetic"}, "notes_on_the_results": {"notes": ["Every transition is moved up by 1.22 eV, which makes the least direct gap 1.83 eV, as in HSE06. The band gap in HSE06 is 1.75 eV, and without phonons nothing is absorbed between the two.", "The transition across r²SCAN+rVV10's least direct gap is weak: its Kane energy 2|p|²/m is 0.02 eV, as a mean over polarisations (0.03 across c and 0.00 along c). The first transition at that point whose mean Kane energy is 1 eV or more lies 2.13 eV higher.", "Some polarisation reaches 1 per μm at 1.83 eV, and at 2.42 eV all of them do, a spread of 0.59 eV. By axis, it is first reached at 1.83 eV across c and 2.38 eV along c.", "Up to 9 eV, the mean ε₂, smoothed by 0.1 eV, has peaks of 1.8 at 2.0 eV, 8.5 at 5.2 eV, 7.6 at 5.8 eV and 6.5 at 7.5 eV.", "Light of 589 nm lies above the direct gap, so the index there is the real part of a complex one, which we haven't tested and which can change fast with the wavelength. The mean index doesn't rise from 656 nm to 486, where it is 3.09 and 3.01, so it has no Abbe number.", "Sunlight (AM1.5G) offers 21.0 mA/cm² above the band gap of 1.75 eV, of which a film 500 nm thick on a mirror, with no reflection at its front, absorbs 18.3 by direct transitions. With only the radiative loss of a perfect absorber with that gap, a film's efficiency would be 24.4%. That is as uncertain as the absorption near the edge.", "The shift exceeds the gap that it corrects, so the strength of the absorption near the edge is uncertain. Where that absorption is strong, the index is uncertain too, even at long wavelengths. In a magnet one shift for all transitions is crude, and those within an ion's own shell, which colour many such crystals, are missing. Its magnetic order, with its orbitals, has less symmetry than the given structure, and so adds to any difference between polarisations. Domains, or warmth, would average that part out. Local fields, which are strong in a molecule or a molecular ion, would lower the index most along its bonds, and can halve the birefringence. With Pu, spin–orbit coupling could lower the edge by anything from almost nothing to about 1.2 eV, and no value from this spectrum is corrected for that. If p, d or f levels of Pu form a band edge, spin–orbit coupling mixes them, which can brighten a weak or forbidden transition, though not one that parity forbids, and can shrink the spread between polarisations. r²SCAN+rVV10 misplaces the f levels of Pu, so the transitions from or to them are unreliable.", "The order of its spins splits polarisations that the given structure makes alike, so the spread of the onsets is unsure, and the birefringence may owe something to that order.", "The remaining notes are on the crystal's structure and ground state.", "The ground state's moments on plutonium are the spins alone, without the orbital moments that spin–orbit coupling brings. The real moments on plutonium, and their order, may be quite different, or they may vanish.", "In its magnetic order, a distortion shifts atoms by up to 0.02 Å, which is averaged out in the structure that is given."]}, "run_times": {"this_property": ["HSE06 single point with band energies, 2 runs (24 atoms, 12 k-points, bands at 8 k-points, spin-polarised): 28 to 29 min each on 32 vCPUs.", "PBEsol+U single point, 2 runs (24 atoms, 4 k-points, spin-polarised): 15 s to 5.0 min each on 4 vCPUs (AMD EPYC).", "PBEsol+U search for the lowest filling of the orbitals (24 atoms, 4 k-points, spin-polarised, light settings): 10 min on 4 vCPUs (Intel Xeon).", "r²SCAN+rVV10 single point with independent-particle optics, 2 runs (24 atoms, 90 k-points, spin-polarised): 10 min (1 k-point for the optics, 86 empty bands) and 71 min (169 empty bands, k·p interpolation between the k-points) on 32 vCPUs (Intel Xeon).", "Together these used 74 vCPU-hours."]}}